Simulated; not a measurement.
{"formula": "LiCu2F4", "space_group": "P2_1/m", "property": "band gap", "method": {"name": "HSE06, without phonons or spin–orbit coupling", "program": "dft", "known_error": "In our tests on 44 magnetic insulators of 3d metals, HSE06 missed the measured gap, mostly an edge of absorption, by 0.7 eV on average, and was usually too wide."}, "notes": ["HSE06's band edges were sought on its k-mesh, at points where the ground state's bands lie at or near their edges, and where its own levels pointed to a narrower gap. So a place that symmetry doesn't fix is usually taken from those bands, and is only rough.", "Coordinates of k are in the reciprocal axes of the conventional cell.", "The remaining notes are on the crystal's structure and ground state.", "r²SCAN can choose the wrong magnetic order, or give one to a crystal that really has none."], "values": {"band_gap_eV": 0.67, "gap_type": "direct", "valence_top_at": "near k = (0.31, 0.44, 0.36)", "conduction_bottom_at": "near k = (0.31, 0.44, 0.36)", "least_direct_gap_eV": 0.67, "sizes_of_the_largest_moments_within_atomic_spheres_μB": {"Cu": 0.42}}, "structure": {"cell": {"a": 3.128, "b": 9.859, "c": 5.059, "beta": 94.48}, "sites": [["Li", "2e", 0.1333, 0.25, 0.8064], ["Cu", "4f", 0.3379, 0.5763, 0.7308], ["F", "2a", 0, 0, 0], ["F", "2e", 0.6335, 0.25, 0.0522], ["F", "4f", 0.2826, 0.1138, 0.5582]], "relaxed_in": "r²SCAN", "starting_structure": "a calculated one from the Alexandria database"}, "ground_state": {"method": "r²SCAN", "program": "dft", "energy_above_hull_meV_per_atom": 99, "band_gap_eV": 0.35, "magnetic_order": "antiferromagnetic"}, "notes_on_the_results": {"notes": ["The valence bands are as high at the zone-boundary point k = (0.5, 0.5, −0.5), to within 0.01 eV."]}, "run_times": {"this_property": ["HSE06 single point with band energies, 2 runs (14 atoms, 48 k-points, spin-polarised): 58 s (bands at 8 k-points) and 63 s (bands at 10 k-points) on 16 vCPUs (Intel Xeon).", "PBEsol+U single point, 2 runs (14 atoms, 20 k-points, spin-polarised): 9 to 13 s each on 4 vCPUs (Intel Xeon).", "PBEsol+U search for the lowest filling of the orbitals (14 atoms, 20 k-points, spin-polarised, light settings): 14 s on 4 vCPUs (Intel Xeon).", "Together these used 35 vCPU-minutes."]}}